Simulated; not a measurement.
{"formula": "Y3NbPt12", "space_group": "P4/mmm", "property": "electric field gradients and quadrupole couplings", "method": {"name": "r²SCAN", "program": "dft", "known_error": "These runs use's own PAW data, which differ from the ground state's."}, "notes": ["The gradients are for atoms at rest. Vzz is the tensor's principal value of largest size. A coupling is the size of eQVzz/h, for the isotope's tabulated quadrupole moment Q (Stone, IAEA, INDC(NDS)-0833, 2021). A site's number counts its element's sites in the structure's order.", "Spin–orbit coupling is left out, which can move the gradients at and beside Pt. In our tests it moved some heavy elements' by next to nothing, and Bi's in Bi₂Se₃ by over half."], "caution": "Some of these results are doubtful; see the notes after them.", "structure": {"cell": {"a": 4.064, "c": 16.274}, "sites": [["Y", "1a", 0, 0, 0], ["Y", "2g", 0, 0, 0.2514], ["Nb", "1b", 0, 0, 0.5], ["Pt", "1c", 0.5, 0.5, 0], ["Pt", "1d", 0.5, 0.5, 0.5], ["Pt", "2h", 0.5, 0.5, 0.2563], ["Pt", "4i", 0, 0.5, 0.1273], ["Pt", "4i", 0, 0.5, 0.385]], "relaxed_in": "r²SCAN", "starting_structure": "a calculated one from the Alexandria database"}, "values": {"sites": {"Y1": {"Vzz_1e21_V_per_m2": 0.19, "asymmetry": 0.0}, "Y2": {"Vzz_1e21_V_per_m2": 0.6, "asymmetry": 0.0}, "Nb": {"Vzz_1e21_V_per_m2": -2.17, "asymmetry": 0.0, "isotope": "93Nb", "quadrupole_coupling_size_MHz": 16.8, "highest_NQR_line_MHz": 2.8}, "Pt1": {"Vzz_1e21_V_per_m2": -10.6, "asymmetry": 0.0, "Vzz_axis": "along c"}, "Pt2": {"Vzz_1e21_V_per_m2": -7.33, "asymmetry": 0.0, "Vzz_axis": "along c"}, "Pt3": {"Vzz_1e21_V_per_m2": -11.4, "asymmetry": 0.0, "Vzz_axis": "along c"}, "Pt4": {"Vzz_1e21_V_per_m2": -10.2, "asymmetry": 0.05, "Vzz_axis": "at right angles to c"}, "Pt5": {"Vzz_1e21_V_per_m2": -8.89, "asymmetry": 0.09, "Vzz_axis": "at right angles to c"}}}, "ground_state": {"method": "r²SCAN", "program": "dft", "energy_above_hull_meV_per_atom": 0, "magnetic_order": "none"}, "notes_on_the_results": {"notes": ["By Löwdin's projections in the DFT code, Pt1's d orbitals hold 9.02 electrons, and dxy + dx²−y² − (dxz + dyz)/2 − dz² is +0.07, with z along the axis of Vzz; Pt3's d orbitals hold 9.03 electrons, and dxy + dx²−y² − (dxz + dyz)/2 − dz² is +0.06, with z along the axis of Vzz; Pt4's d orbitals hold 9.02 electrons, and dxy + dx²−y² − (dxz + dyz)/2 − dz² is +0.06, with z along the axis of Vzz. These counts move charge from anions to cations, so they compare only between sites with like neighbours, and to about 0.03 electron. A positive imbalance makes Vzz more positive, but uneven p orbitals, which aren't counted, often outweigh it.", "The gradient at Pt1, Pt2, Pt3, Pt4 and Pt5 is what is left of large parts that cancel.", "At Y1, Y2 and Nb, a coarser mesh of k-points may change the gradient by up to a quarter, or by 0.04 × 10²¹ V/m² where it is small.", "We haven't compared a gradient at Pt1, Pt2, Pt3, Pt4 and Pt5 with measurement, so the known error doesn't cover it."]}, "run_times": {"this_property": ["r²SCAN single point with electric field gradients (16 atoms, 676 k-points): 79 s on 4 vCPUs (Intel Xeon).", "r²SCAN single point with electric field gradients on a coarser k-mesh as a check (16 atoms, 324 k-points): 38 s on 4 vCPUs (Intel Xeon).", "r²SCAN single point (16 atoms, 768 k-points): 20 s on 16 vCPUs (AMD EPYC).", "Together these used 13 vCPU-minutes."]}}